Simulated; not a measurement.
{"formula": "K3Li2RuF9", "space_group": "P-3m1", "property": "magnetic ordering temperature, exchange couplings and magnons", "method": {"name": "r²SCAN fit to collinear orders' energies, with a classical Monte Carlo", "program": "The DFT code and UppASD 6.0.2", "known_error": "On insulators in our tests, it came within a quarter of the measured ordering temperature for 8 of 17, and was mostly too high."}, "notes": ["These values belong to the calculated collinear order, which may well not be the real one, and another order would have others.", "The couplings are from the energies of collinear orders, with the relaxed crystal held. 6 runs were made, in cells of up to 30 atoms. The k-meshes have 45 to 50 points.", "The model leaves out anisotropy, which can hold a collinear order against a small gain.", "The Curie–Weiss temperature is much rougher than an ordering temperature, and can have the wrong sign where couplings compete.", "A coupling's neighbours are the number of such pairs that an atom of its first site has, on average.", "With the same couplings, quantum spins S would have mean-field and Curie–Weiss temperatures (S + 1)/S times as large as these classical ones.", "The remaining notes are on the crystal's structure and ground state.", "r²SCAN can choose the wrong magnetic order, or give one to a crystal that really has none."], "caution": "Some of these results are doubtful; see the notes after them.", "structure": {"cell": {"a": 5.717, "c": 7.113}, "sites": [["K", "1a", 0, 0, 0], ["K", "2d", "1/3", "2/3", 0.2967], ["Li", "2d", "1/3", "2/3", 0.8848], ["Ru", "1b", 0, 0, 0.5], ["F", "3e", 0.5, 0, 0], ["F", "6i", 0.1615, 0.8385, 0.6506]], "relaxed_in": "r²SCAN", "starting_structure": "a calculated one from the Alexandria database"}, "values": {"curie_temperature_K": null, "mean_field_temperature_K": null, "curie_weiss_temperature_K": -1.5, "model_keeps_the_order": false, "magnon_bandwidth_meV": null, "mean_spins_with_what_they_induce_μB": {"Ru": 2.0}, "chief_couplings": [{"pair": "Ru–Ru", "distance_Å": 5.72, "neighbours": 6, "J_meV": -0.07}, {"pair": "Ru–Ru", "distance_Å": 7.11, "neighbours": 2, "J_meV": 0.0}, {"pair": "Ru–Ru", "distance_Å": 9.13, "neighbours": 12, "J_meV": 0.0}]}, "ground_state": {"method": "r²SCAN", "program": "dft", "energy_above_hull_meV_per_atom": 22, "magnetic_order": "ferromagnetic", "kind_of_order_is_decided_in_this_method": false}, "notes_on_the_results": {"notes": ["They are fitted to E = −Σ J e·e over pairs of unit vectors, so a positive J favours parallel spins. There are 3 couplings, out to 9.1 Å, which take in those of longer bonds. They have as many terms as there are energies, so nothing tests the fit. One of the orders lies 0.26 meV per spin below the calculated order.", "All of one atom's couplings add up to: Ru −0.39 meV.", "Cooled in UppASD, the model ends in a spiral or canted state, 0.29 meV per spin below this order. In that state the Ru–Ru pairs at 5.72 Å that are parallel in this order have a mean cosine of −0.50, and the Ru–Ru pairs at 9.13 Å that are parallel in this order have a mean cosine of −0.50.", "In a classical Monte Carlo (UppASD) the cooled state orders at 0.27 K, against 0.78 K in mean field. Since that state isn't the collinear order that was calculated, neither of its temperatures is given as a value. In one direction its order has next to no stiffness, since its layers or chains are hardly coupled or since couplings cancel, and a lone layer or chain of such spins never quite orders. So the Monte Carlo's figure is only an estimate: the temperature at which the order spreads across the finite sample that was simulated, or across one of its layers. Whether and where the real crystal orders would depend on its anisotropy and on quantum fluctuations, which are left out.", "The remaining notes are on the crystal's structure and ground state.", "The magnetic order is undecided, since the lowest states are too close to rank with confidence.", "Without a U, the gap in r²SCAN of a compound with moments on an open d shell can be several times too narrow.", "The ground state leaves out spin–orbit coupling, which is strong on Ru, and can change or remove the moments, and with them the order and any gap."]}, "run_times": {"this_property": ["r²SCAN single point, 6 runs (30 atoms, spin-polarised): from 10 s to 14 s (both of those: 45 k-points) on 16 vCPUs (Intel Xeon), summing to 73 s.", "UppASD, classical Heisenberg Monte Carlo temperature scan with the model's ground state (1 spin and 10 couplings per cell, supercells of some thousands of spins): 51 s on 16 vCPUs (AMD EPYC).", "Together these used 33 vCPU-minutes."]}}